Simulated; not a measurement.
{"formula": "Zr2Ni9Ga", "space_group": "P4/mmm", "property": "magnetic moments under pressure", "method": {"name": "r²SCAN, from cells of slightly less and more volume with the shape and atoms relaxed, at 0 K", "program": "dft", "known_error": "In our tests of r²SCAN on three strongly magnetic metals, the net moment's fall with pressure was within 12% of the measured one in two of them, but three times too small in YFe₂, and in 29 crystals whose d ln m/d ln V was 1 or more, another meta-GGA found no magnetic order in half, and typically differed by a factor of two in the rest."}, "caution": "The crystal's structure or ground state is in some doubt; see the notes after the results.", "values": {"log_moment_slope_with_log_volume": 1.8, "hydrostatic_bulk_modulus_GPa": 192}, "structure": {"cell": {"a": 3.681, "c": 10.821}, "sites": [["Zr", "2g", 0, 0, 0.3255], ["Ni", "1c", 0.5, 0.5, 0], ["Ni", "2e", 0, 0.5, 0.5], ["Ni", "2h", 0.5, 0.5, 0.3267], ["Ni", "4i", 0, 0.5, 0.1537], ["Ga", "1a", 0, 0, 0]], "relaxed_in": "r²SCAN", "starting_structure": "a calculated one from the Alexandria database"}, "ground_state": {"method": "r²SCAN", "program": "dft", "energy_above_hull_meV_per_atom": 15, "magnetic_order": "ferromagnetic", "kind_of_order_is_decided_in_this_method": false}, "notes_on_the_results": {"notes": ["With 2% less and more volume (steps of 0.02 in ln V), and the shape and atoms relaxed, in the same magnetic order, the pressure changes by +4.01 and −3.66 GPa, which is a bulk modulus of 192 GPa. Each 1% of volume changes a by 0.34% and c by 0.33%.", "The integral of the spin density's size, which is 0.07 μB per atom, changes by −3.53% when squeezed and by +3.66% when stretched, so d ln m/d ln V is 1.80. The net moment changes by −0.010 and +0.010 μB per formula unit.", "The remaining notes are on the crystal's structure and ground state.", "The magnetic order is undecided, since the lowest states are too close to rank with confidence. DFT often gives a metal weak moments that the real one lacks, so this one's may not be real."]}, "run_times": {"this_property": ["r²SCAN relaxation in a fixed cell, 5 runs (12 atoms, 588 k-points, spin-polarised): from 17 s to 37 s (both of those: 3 steps) on 16 vCPUs, summing to 1.9 min."]}}